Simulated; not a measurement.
{"formula": "Y6Pd2S", "space_group": "P2_1/c", "property": "relaxed structure and formation energy", "method": {"name": "r²SCAN", "program": "dft", "known_error": "On alloys and other crystals with few anions or none in our tests, it missed measured formation enthalpies by 0.05 eV per atom and volumes by 1.5% on average. Its competing phases and elements may have used any of our builds. Put on one zero, their energies agreed within 0.13 meV per atom in nine of ten, but about one magnetic run in fifty ended in another state."}, "notes": ["A learned potential took the relaxation's first steps, and DFT finished it. No distortion of lower symmetry was looked for, except any that an order of spins or orbitals brings, so the crystal may be unstable against one.", "The hull is built from a list of measured and predicted phases of these elements, in the same method. Most of those were relaxed by a learned potential and then loosely by DFT, which in a few left the potential's cell as it was.", "In our tests the cohesive energies of 22 transition metals missed by 0.4 eV per atom on average, and a compound carries its elements' errors in proportion.", "The states at the Fermi level are averaged over about 0.1 eV.", "A label such as Y1 counts that element's sites, in the structure's order.", "Our list of phases has no other structure of this formula, so none was compared."], "caution": "Some of these results are doubtful; see the notes after them.", "structure": {"cell": {"a": 6.552, "b": 7.236, "c": 11.783, "beta": 121.25}, "sites": [["Y", "4e", 0.1049, 0.0418, 0.2544], ["Y", "4e", 0.2423, 0.6702, 0.0686], ["Y", "4e", 0.4047, 0.1869, 0.0689], ["Pd", "4e", 0.3187, 0.1128, 0.7618], ["S", "2a", 0, 0, 0]], "relaxed_in": "r²SCAN", "before_relaxation": {"source": "a calculated one from the Alexandria database", "space_group": "P2_1/c", "cell": {"a": 6.536, "b": 7.258, "c": 11.819, "beta": 121.65}, "sites": [["Y", "4e", 0.1051, 0.0364, 0.2539], ["Y", "4e", 0.2413, 0.6717, 0.0677], ["Y", "4e", 0.4048, 0.1873, 0.0666], ["Pd", "4e", 0.3184, 0.113, 0.7579], ["S", "2a", 0, 0, 0]]}}, "values": {"formation_energy_eV_per_atom": -0.906, "energy_above_hull_meV_per_atom": 27, "cohesive_energy_eV_per_atom": 4.89, "band_gap_eV": 0.0, "states_at_fermi_level_per_eV_per_atom": 0.86, "unenhanced_sommerfeld_coefficient_mJ_per_K2_per_mol_of_atoms": 2.03, "density_g_per_cm3": 5.41, "volume_Å3_per_atom": 26.53, "magnetic_order": "ferromagnetic", "kind_of_order_is_decided_in_this_method": false, "net_moment_μB_per_formula_unit": 1.53, "dimensions_of_bonding": 3, "is_polar": false, "nearest_neighbours_Å": {"Y–S": 2.7, "Y–Pd": 2.84}, "neighbours": {"Y1": "1 S at 2.72 Å, 2 Pd at 2.84 and 2.91 Å and 10 Y at 3.66 to 3.90 Å", "Y2": "1 S at 2.75 Å, 2 Pd at 2.91 and 2.96 Å and 5 Y (1 at 3.60, 1 at 3.65 and 3 at 3.66 Å)", "Y3": "1 S at 2.70 Å, 3 Pd (1 at 2.87, 1 at 2.99 and 1 at 3.40 Å) and 10 Y at 3.60 to 3.90 Å", "Pd": "7 Y (6 at 2.84 to 2.99 and 1 at 3.40 Å)", "S": "6 Y (2 at 2.70, 2 at 2.72 and 2 at 2.75 Å) [SY₆ octahedron]"}, "lowest_mixture_of_other_formulas": [{"formula": "Y3Pd", "space_group": "Pnma", "share_of_atoms": 0.611, "formation_energy_eV_per_atom": -0.481, "structure_is_from": "the Materials Project"}, {"formula": "Y6PdS4", "space_group": "Cmcm", "share_of_atoms": 0.306, "formation_energy_eV_per_atom": -1.841, "structure_is_by_analogy": true}, {"formula": "YPd", "space_group": "Cmcm", "share_of_atoms": 0.083, "formation_energy_eV_per_atom": -0.921, "structure_is_from": "the Materials Project"}], "energy_above_that_mixture_meV_per_atom": 27}, "notes_on_the_results": {"notes": ["The formation energy is relative to hcp Y (ferromagnetic in r²SCAN, unlike the real metal; the moments lower that metal by about 40 meV per Y atom), fcc Pd (ferromagnetic in r²SCAN, unlike the real metal; the moments lower that metal by about 10 meV per Pd atom) and orthorhombic S₈.", "The relaxed crystal is itself among the listed phases, one from Alexandria.", "The magnetic order is undecided, since a rougher run with opposed spins, which are slight within the atomic spheres, ended near or below parallel spins and wasn't followed up. DFT often gives a metal weak moments that the real one lacks, so this one's may not be real."]}, "run_times": {"relaxation_and_ground_state": ["The learned potential PET-MAD, first guess at the structure, which DFT may not use (18 atoms): 16 s on 4 vCPUs (Intel Xeon).", "r²SCAN single point (18 atoms, 24 k-points, spin-polarised): 46 s on 4 vCPUs (Intel Xeon).", "r²SCAN single point, 13 runs (18 atoms): from 7 s (72 k-points, light settings) to 1.8 min (72 k-points, spin-polarised, light settings) on 16 vCPUs, summing to 10 min.", "r²SCAN relaxation, 2 runs (18 atoms, 90 k-points, 5 steps): 19 s and 67 s (spin-polarised) on 16 vCPUs.", "r²SCAN single point with band energies (18 atoms, 200 k-points, bands at 158 k-points, spin-polarised): 1.7 min on 16 vCPUs (AMD EPYC).", "Together these used 3.6 vCPU-hours."]}}